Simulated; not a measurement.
{"formula": "TaMn2Pt3", "space_group": "P4/mmm", "property": "orbital make-up of the electronic states", "method": {"name": "r²SCAN, with Löwdin's projections of the states", "program": "our DFT code", "known_error": "In our tests on 61 crystals, our DFT code and VASP agreed within 0.05 eV on a centre and 1 point on a share nine times in ten, but another choice of orbitals often changes a share by 10 to 60% of itself, and typically moves a centre by 0.1 eV, or by 0.3 for an early metal's d and 0.7 for a metal's p."}, "notes": ["Our DFT code projects the states on free atoms' orbitals, made orthogonal by Löwdin's method, and our own script averages over energy, so counts and shares are approximate.", "A shell's centre is the mean energy of the middle 80% of its filled states, over all its element's atoms, and its marks are the means around their 10% and 90% points. Its count includes its share of the bonds, so a formally empty shell has one too.", "Energies are from the Fermi level, and states are counted down to −12 eV, or −17 for Ta 5d. A shell may have gaps between its marks, so its centre is a mean and needn't be a level. Weight in a distant band can pull a mark far out, and the centre too.", "Densities of states are of both spins, and are converged to about 5%, except beside narrow peaks and in dips. Those at the Fermi level are averaged over about 0.1 eV, so beside a steep edge they take in its tail.", "The rest of the states lies in shells that aren't named, such as most elements' outer s, or in no orbital, as between the atoms. Most metals' empty p shells aren't projected on, so their neighbours' counts and shares take in part of that weight.", "These states are calculated without spin–orbit coupling, which would split Pt 5d and Ta 5d.", "The remaining notes are on the crystal's structure and ground state.", "r²SCAN can give a metal moments that are too large, or that the real one lacks, and can choose the wrong order.", "r²SCAN's large moments on Mn made several metals' volumes over 5% too large in our tests."], "values": {"filled_shells": {"Ta 5d": {"electrons_per_atom": 4.0, "centre_eV": -2.93, "lower_mark_eV": -6.2, "upper_mark_eV": -0.5}, "Mn 3d": {"electrons_per_atom": 5.5, "centre_eV": -3.46, "lower_mark_eV": -5.5, "upper_mark_eV": -1.6}, "Pt 5d": {"electrons_per_atom": 9.0, "centre_eV": -4.01, "lower_mark_eV": -6.0, "upper_mark_eV": -1.8}}, "states_at_the_fermi_level_per_eV_per_atom": 0.23, "mean_states_per_eV_per_atom_in_ranges_from_the_fermi_level": {"−1.5 to 0 eV": 0.6, "−0.3 to 0 eV": 0.32, "0 to 0.3 eV": 0.25, "0 to 1.5 eV": 0.67}, "shares_at_the_fermi_level_percent": {"Ta 5d": 42, "Pt 5d": 26, "Mn 3d": 12, "the rest": 20}, "states_at_the_fermi_level_per_eV_per_atom_of_its_element": {"Ta 5d": 0.6, "Mn 3d": 0.083, "Pt 5d": 0.12}}, "structure": {"cell": {"a": 2.826, "c": 11.428}, "sites": [["Ta", "1a", 0, 0, 0], ["Mn", "2g", 0, 0, 0.3394], ["Pt", "1d", 0.5, 0.5, 0.5], ["Pt", "2h", 0.5, 0.5, 0.1733]], "relaxed_in": "r²SCAN", "starting_structure": "a calculated one from the Alexandria database"}, "ground_state": {"method": "r²SCAN", "program": "our DFT code", "energy_above_hull_meV_per_atom": 6, "magnetic_order": "antiferromagnetic"}, "notes_on_the_results": {"notes": ["Within 1.5 eV of the Fermi level the density of states, per eV and atom and averaged over about 0.1 eV, is highest (1.44) at +1.35 eV. Within 1.5 eV of the Fermi level it is lowest (0.21) at +0.05 eV."]}, "run_times": {"this_property": ["Our DFT code, r²SCAN single point with density of states (12 atoms, 243 k-points, 1,734-point k-mesh for the density of states, spin-polarised): 17 s on 16 vCPUs (AMD EPYC)."]}}